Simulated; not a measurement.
{"formula": "ScCu2Ge2", "space_group": "P4/nmm", "property": "optical response and colour of a metal", "method": {"name": "r²SCAN", "program": "dft", "known_error": "In our tests on 21 metals, its reflectance near 633 nm missed the measured one by 4 percentage points in the median, but by 19 to 28 in copper, TiN and AuAl₂, and in an earlier test by 38 in VN."}, "notes": ["The spectrum is that of independent particles, without local fields or spin–orbit coupling. The free electrons' damping isn't calculated, but taken as 0.1 eV. The transitions between bands are smeared by 0.1 eV, and their lifetimes, which would smooth peaks and dips, are left out.", "A reflectance is a flat surface's at normal incidence, and the colour is that of its mirror reflection in daylight. They and ε are means over polarisations. The film is free-standing and has that mean ε, and the sunlight is AM1.5G. The sphere is far smaller than the wavelength, and a value for a range is a mean over photon energy.", "r²SCAN puts the filled d bands of Cu too high, so any transitions from them begin too low, in a true metal by some tenths of an eV.", "The lowest plasmon is taken as the first energy at which ε₁ rises through zero with an ε₂ under 2, or under 5 if that zero is sharp. The strongest peak of energy loss can lie far higher. Over 8 eV ε₁ often grazes zero, so the plasmon can be many eV wide, and another zero could have counted. Its energy hasn't been tested against measurement."], "caution": "The crystal's structure or ground state is in some doubt; see the notes after the results.", "structure": {"origin_choice": 2, "cell": {"a": 3.869, "c": 10.541}, "sites": [["Sc", "2c", 0.25, 0.25, 0.2302], ["Cu", "2a", 0.75, 0.25, 0], ["Cu", "2c", 0.25, 0.25, 0.6428], ["Ge", "2b", 0.75, 0.25, 0.5], ["Ge", "2c", 0.25, 0.25, 0.8613]], "relaxed_in": "r²SCAN", "starting_structure": "a calculated one from the Alexandria database"}, "values": {"unscreened_plasma_energy_of_free_electrons_eV": 4.26, "least_unscreened_plasma_energy_over_polarisations_eV": 2.33, "polarisation_of_plasmon_and_onset": "across c", "lowest_plasmon_eV": 16.19, "interband_onset_eV": null, "reflectance_percent": {"450 nm": 57, "550 nm": 59, "633 nm": 63, "650 nm": 63}, "permittivity_at_633_nm": {"ε1": -5.2, "ε2": 29}, "interband_ε2": {"0.5 eV": 33, "0.75 eV": 31, "1 eV": 29, "1.25 eV": 31, "1.5 eV": 31, "2 eV": 28, "3 eV": 12, "5 eV": 9.2}, "plasmonic_quality_−ε1/ε2_at_633_nm": 0.18, "colour_CIELAB": {"L*": 82, "a*": 2, "b*": 3, "C*": 4}, "sunlight_absorbed_by_an_opaque_piece_percent": 40, "daylight_through_a_10_nm_film_percent": 19, "width_of_hyperbolic_range_eV": 0.0, "absorption_of_a_small_sphere_in_water_um2_per_um3": {"400 to 700 nm": 14, "700 to 1350 nm": 4.0}, "mean_interband_ε2_from_800_to_2500_nm": 31}, "ground_state": {"method": "r²SCAN", "program": "dft", "energy_above_hull_meV_per_atom": 92, "magnetic_order": "none"}, "notes_on_the_results": {"notes": ["The free electrons' plasma energy is 4.26 eV (5.0 across c and 2.3 along c). The plasmon is given for light polarised across c, where the crystal conducts best. That polarisation's ε₁ first rises through zero at 0.98 eV, but with an ε₂ of 30 that is too damped to count as a plasmon. The lowest zero that is sharp, or has little loss, is the plasmon at 16.19 eV.", "Up to 8 eV, the mean ε₂ of the transitions between bands has a local peak of 35 at 1.7 eV. For light polarised across c, the ε₂ of the transitions between bands is already over 1 at 0.3 eV, the lowest energy that is looked at, so no onset is given. A clear window, in which it stays under 1 just above the plasmon, is looked for only where the plasmon lies under 5 eV.", "At 633 nm, depending on the polarisation, it reflects 64% across c and 61% along c, a contrast of 3 points.", "The absorption of a small sphere of it in water has no strong, clear peak between 0.5 and 5 eV, but rises to 56 μm² per μm³ by 5 eV. The sphere's plasmon needs ε₁ near −3.5 and a small ε₂.", "From 2.93 eV to 4.10 eV, ε₁ is negative for one polarisation and positive for another, and that is the widest of several such stretches. But to count as hyperbolic it has to be larger in size than ε₂ in both, and no such range is 0.05 eV wide. Within that stretch it comes nearest at 3.28 eV, where ε is −3.8 + 11i across c and 2.8 + 12i along c.", "The remaining notes are on the crystal's structure and ground state.", "Another structure of this formula, one built by analogy with a form of ScCu₂Si₂, in space group I4/mmm, lies 49 meV per atom below the crystal."]}, "run_times": {"this_property": ["r²SCAN single point with independent-particle optics (10 atoms, 384 k-points, 192-point k-mesh for the optics, 136 bands, k·p interpolation between the k-points): 83 s on 4 vCPUs (Intel Xeon)."]}}